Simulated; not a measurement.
{"formula": "Gd(NO3)(OH)2", "space_group": "P2_1", "property": "relaxed structure and ground state", "method": {"name": "vdW-DF3-opt2", "program": "VASP 6.6.1", "in_general": "The crystal is relaxed with density functional theory in VASP, a plane-wave PAW code, using vdW-DF3-opt2, a nonlocal van der Waals functional, with spin. DFT starts from a learned potential's guess (PET-MAD or PET-OMat) where that lies near the starting structure, and from the starting structure too where the guess goes far. A few collinear magnetic orders are tried wherever a moment survives, and the relaxation keeps the starting symmetry unless such an order lowers it. All this is at 0 K, for perfectly ordered crystals, without zero-point energy, spin–orbit coupling or a Hubbard U. VASP gives the energies, forces and stresses, and our own optimiser moves the atoms and the cell, with the stress corrected for the finite cutoff."}, "caution": "Some of these results are doubtful; see the notes after them.", "structure": {"cell": {"a": 6.292, "b": 3.718, "c": 7.695, "beta": 96.67}, "sites": [["Gd", "2a", 0.2371, 0, 0.4077], ["N", "2a", 0.2806, 0.3756, 0.0695], ["H", "2a", 0.096, 0.9975, 0.762], ["H", "2a", 0.3342, 0.4785, 0.6929], ["O", "2a", 0.0211, 0.0056, 0.6431], ["O", "2a", 0.1547, 0.1127, 0.0788], ["O", "2a", 0.3144, 0.5118, 0.93], ["O", "2a", 0.375, 0.4954, 0.2158], ["O", "2a", 0.3767, 0.4938, 0.5747]], "relaxed_in": "vdW-DF3-opt2", "starting_structure": "a measured one from the Crystallography Open Database", "before_relaxation": {"space_group": "P2_1", "cell": {"a": 6.355, "b": 3.723, "c": 7.749, "beta": 96.92}, "sites": [["Gd", "2a", 0.2369, 0, 0.4086], ["N", "2a", 0.2769, 0.3697, 0.0728], ["H", "2a", 0.0838, 0.9987, 0.7533], ["H", "2a", 0.3261, 0.4976, 0.6797], ["O", "2a", 0.02, 0.0097, 0.6403], ["O", "2a", 0.1529, 0.1111, 0.0842], ["O", "2a", 0.3104, 0.5017, 0.9319], ["O", "2a", 0.371, 0.4787, 0.2138], ["O", "2a", 0.3785, 0.5037, 0.5749]]}}, "values": {"volume_Å3_per_atom": 9.93, "density_g_per_cm3": 4.7, "formation_energy_eV_per_atom": -1.634, "band_gap_eV": 3.35, "least_direct_gap_eV": 3.35, "magnetic_order": "antiferromagnetic", "net_spin_moment_μB_per_formula_unit": 0.0, "largest_atomic_spin_moment_μB": 6.84}, "measured": ["Measured at an unlisted temperature: a = 6.355 Å, b = 3.723 Å, c = 7.749 Å and β = 96.92° (Song et al., Chemistry of Materials, 2017; COD 4002700). The relaxed volume is 1.8% smaller. In the measured cell, the relaxed fractional coordinates put every atom but H within 0.06 Å of its measured place, and every H within 0.14 Å. A measured place of H is often rough, above all where it was found with X-rays, which hardly see H and put it too near the atom that it is bonded to."], "notes_on_the_results": {"notes": ["Relaxed Gd(NO₃)(OH)₂: space group P2_1, 18 atoms in the primitive cell, 9.93 Å³ per atom, 4.70 g/cm³", "Neighbours: Gd has 9 O at 2.35 to 2.60 Å. N has 3 O (1 at 1.23, 1 at 1.27 and 1 at 1.29 Å). H1 has 1 O at 0.98 Å, and faces 1 O at 2.46 Å (O–H···O 157°). H2 has 1 O at 0.98 Å, and faces 1 O at 1.85 Å (O–H···O 166°). O1 and O5 have 1 H at 0.98 Å and 3 Gd at 2.35 to 2.49 Å. O2 has 1 N at 1.27 Å and 1 Gd at 2.56 Å. O3 has 1 N at 1.23 Å. O4 has 1 N at 1.29 Å and 2 Gd at 2.57 and 2.60 Å. The shortest Gd–Gd distance is 3.72 Å.", "The strongest bonds, judged by their lengths, form layers, and the shortest contact between those is H–O at 1.85 Å. Between atoms other than H it is O–O at 2.81 Å.", "DFT ends in this structure both from the starting structure and from a learned potential's guess.", "Formation energy: −1.634 eV per atom, from hcp Gd (space group P6_3/mmc, antiferromagnetic in vdW-DF3-opt2, unlike the real metal), N₂ molecules, H₂ molecules and O₂ molecules.", "Magnetism: antiferromagnetic, with no net moment. Spins are parallel out to 3.72 Å, and opposed in all of the Gd–Gd pairs at 3.92 Å. The spins form alternating (100) layers, 3.0 to 3.3 Å apart. The moments within atomic spheres, whose radii are about 0.4 of each atom's shortest bond and so grow with it, are Gd ±6.84 μB.", "This is the lowest state found from ten collinear starts. On the structure relaxed from parallel spins, rougher runs with fewer k-points give the states these energies in meV per Gd, by the share of Gd–Gd pairs that are opposed: all at 3.72 Å, half at 3.92 Å and half at 6.88 Å, −1.3; none at 3.72 Å, all at 3.92 Å and none at 6.88 Å, −1.1; this order (none at 3.72 Å, all at 3.92 Å and all at 6.88 Å), −1.0; none at 3.72 Å, half at 3.92 Å and all at 6.88 Å, −0.7; parallel, 0. With each relaxed and with the full k-points, this state lies 1.0 meV per Gd below parallel spins. The order that is lowest in the list has no final run to set against this one, so the pattern of the opposed spins is in doubt. The list leaves out further states, from −0.3 up.", "Band gap (vdW-DF3-opt2): 3.35 eV, direct, at a point near k = (0.43, 0.41, −0.08). The conduction bands are as low at the zone-boundary point k = (0, 0.5, 0), to within 0.01 eV. Here k is in the reciprocal axes of the conventional cell."], "on_the_method": {"caveats": ["The order that is lowest in the list has no final run to set against this one, so the pattern of the opposed spins is in doubt."]}}, "run_times": {"this_calculation": ["VASP, vdW-DF3-opt2 single point, 16 runs (spin-polarised, light settings): from 48 s (18 atoms, 30 k-points) to 5.5 min (36 atoms, 16 k-points) on 32 vCPUs, summing to 33 min.", "The learned potential PET-OMat, finite-difference Hessian to precondition DFT's relaxation, 4 runs (18 atoms): 12 to 15 s each on 4 vCPUs (AMD EPYC), summing to 51 s.", "VASP, vdW-DF3-opt2 relaxation, 4 runs (18 atoms, spin-polarised): from 7.3 min (18 k-points, 8 steps) to 8.5 min (24 k-points, 7 steps) on 32 vCPUs, summing to 32 min.", "VASP, vdW-DF3-opt2 single point with band energies (18 atoms, 120 k-points, bands at 355 k-points, spin-polarised): 10 min on 32 vCPUs (AMD EPYC).", "Together these used 40 vCPU-hours."]}}